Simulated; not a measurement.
{"formula": "RbSbBrF3", "space_group": "P-1", "property": "surface energy and band edges", "of": {"face": "(0 1 0)", "termination": "F, with Sb at 0.26 Å beneath it as cut"}, "method": {"name": "r²SCAN on a slab, with HSE06 for the band edges that are marked so", "program": "dft", "known_error": "In our tests on ten faces, ionisation energies were on average 0.4 eV off in HSE06 and 0.8 in r²SCAN, and up to 1.1 and 1.7 too low (MgO), and seven faces' affinities 0.3 and 0.4 eV off on average, and up to 0.9 and 1.2; the surface energy is untested."}, "notes": ["The cut breaks 5.0 Rb–F (3.08 Å) and 5.0 Sb–Br (3.07 Å) bonds per nm², for the two new faces together.", "The slab is bare and stoichiometric. A learned potential (PET-OMat) chose its cut and starting positions, from which r²SCAN relaxed it, with its middle held. A reconstruction may have been missed.", "The values leave out spin–orbit coupling.", "The remaining notes are on the crystal's structure and ground state.", "The gap of a halide in r²SCAN is typically 25 to 35% too narrow, by our tests."], "caution": "Some of these results are doubtful; see the notes after them.", "values": {"surface_energy_J_per_m2": 0.15, "ionisation_energy_eV": 6.18, "electron_affinity_eV": 1.99, "ionisation_energy_hse06_eV": 6.56, "electron_affinity_hse06_eV": 1.79, "gap_at_face_eV": 4.19, "tensile_surface_stress_averaged_over_directions_N_per_m": 0.4, "outer_atoms_move_out_from_slab_middle_A": {"F": -0.2}}, "structure": {"cell": {"a": 4.494, "b": 7.7, "c": 8.97, "alpha": 110.45, "beta": 100.04, "gamma": 104.07}, "sites": [["Rb", "2i", 0.0148, 0.189, 0.3504], ["Sb", "2i", 0.314, 0.6608, 0.2078], ["Br", "2i", 0.437, 0.2675, 0.0714], ["F", "2i", 0.2209, 0.2584, 0.6988], ["F", "2i", 0.305, 0.6232, 0.415], ["F", "2i", 0.3962, 0.9446, 0.3189]], "relaxed_in": "r²SCAN", "starting_structure": "a measured one from the Crystallography Open Database", "slab": {"atoms": 36, "thickness_A": 20.4, "surface_cell": {"a": 4.49, "b": 8.97, "gamma": 80.0}}}, "ground_state": {"method": "r²SCAN", "program": "dft", "energy_above_hull_meV_per_atom": 0, "magnetic_order": "none"}, "notes_on_the_results": {"notes": ["The face is weakly bound and r²SCAN lacks long-range dispersion forces, so its surface energy may be too low.", "Another cut of this face gives 0.18 J/m²."]}, "run_times": {"this_property": ["The learned potential PET-OMat, first guess at the structure, which DFT may not use (12 atoms): 15 s on 4 vCPUs (AMD EPYC).", "The learned potential PET-OMat, screening and relaxations of candidate slabs, 3 runs (at most 128 atoms): from 40 s (1 face) to 6.5 min (14 faces) on 16 vCPUs (AMD EPYC), summing to 8.3 min.", "r²SCAN relaxation in a fixed cell, 10 runs (cell with vacuum): from 8 s (24 atoms, 12 k-points, 6 steps) to 56 s (36 atoms, 6 k-points, 7 steps) on 16 vCPUs, summing to 3.5 min.", "r²SCAN single point, 11 runs (cell with vacuum): from 5 s (24 atoms, 15 k-points) to 37 s (60 atoms, 9 k-points) on 16 vCPUs, summing to 2.0 min.", "r²SCAN single point, 7 runs: from 9 s (12 atoms, 45 k-points) to 26 s (24 atoms, 6 k-points, cell with vacuum) on 4 vCPUs (Intel Xeon), summing to 2.0 min.", "r²SCAN single point with band energies, 5 runs (cell with vacuum): from 22 s to 79 s (both of those: 36 atoms, 15 k-points, bands at 35 k-points) on 16 vCPUs, summing to 3.9 min.", "r²SCAN single point with band energies, 2 runs (12 atoms, bands at 1 k-point): 7 s (24 k-points) and 10 s (40 k-points) on 4 vCPUs (Intel Xeon).", "HSE06 single point with band energies (12 atoms, 24 k-points, bands at 5 k-points): 9 s on 16 vCPUs (AMD EPYC).", "HSE06 single point, 5 runs (cell with vacuum): from 15 s (24 atoms, 6 k-points) to 74 s (36 atoms, 4 k-points) on 16 vCPUs, summing to 2.4 min.", "Together these used 5.6 vCPU-hours.", "These runs were for 5 cuts of its faces together."]}}